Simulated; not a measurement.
{"formula": "CaIrP", "space_group": "P2_13", "property": "plasma frequency and Fermi velocity", "method": {"name": "r²SCAN", "program": "The DFT code and BoltzTraP2 26.3.1", "known_error": "In our tests on 28 metals, its plasma frequencies missed the measured ones by 13% in the median and were mostly too high, most of all in the magnets Fe and FeSn, at 1.7 and 2.6 times the measured."}, "notes": ["BoltzTraP2 interpolated the bands from 152 irreducible k-points. The sums over the Fermi surface are at 300 K, without spin–orbit coupling. The plasma frequency is Drude's, unscreened. All electrons are taken to have one mean free path λ, which isn't calculated. Correlations that make electrons heavier are left out."], "values": {"plasma_frequency_eV": 2.68, "rms_fermi_velocity_1e5_m_per_s": 5.29, "resistivity_times_mean_free_path_1e-16_ohm_m2": 36.5}, "structure": {"cell": {"a": 6.184}, "sites": [["Ca", "4a", 0.111, 0.111, 0.111], ["Ir", "4a", 0.4166, 0.4166, 0.4166], ["P", "4a", 0.8307, 0.8307, 0.8307]], "relaxed_in": "r²SCAN", "starting_structure": "a calculated one from the Alexandria database"}, "ground_state": {"method": "r²SCAN", "program": "dft", "energy_above_hull_meV_per_atom": 0, "magnetic_order": "none"}, "notes_on_the_results": {"notes": ["On their own k-mesh, these sums have 0.19 states per eV and atom at the Fermi level."]}, "run_times": {"this_property": ["r²SCAN single point with band energies (12 atoms, 250 k-points, bands at 35 k-points): 29 s on 4 vCPUs (AMD EPYC).", "r²SCAN single point with band energies, 4 runs (12 atoms, 250 k-points): from 10 s (bands at 60 k-points) to 27 s (bands at 320 k-points) on 16 vCPUs (AMD EPYC), summing to 72 s.", "BoltzTraP2, band interpolation and Boltzmann transport, 3 runs (12 atoms, 5 bands): from 3 s (35 irreducible k-points) to 3 s (152 irreducible k-points) on 4 vCPUs (AMD EPYC), summing to 9 s.", "Together these used 22 vCPU-minutes."]}}